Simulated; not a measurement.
{"formula": "Ba2Mg2Pd", "space_group": "C2/c", "property": "relaxed structure and formation energy", "method": {"name": "r²SCAN", "program": "dft", "known_error": "On alloys and other crystals with few anions or none in our tests, it missed measured formation enthalpies by 0.05 eV per atom and volumes by 1.5% on average. Its competing phases and elements may have used any of our builds. Put on one zero, their energies agreed within 0.13 meV per atom in nine of ten, but about one magnetic run in fifty ended in another state."}, "notes": ["A learned potential took the relaxation's first steps, and DFT finished it. No distortion of lower symmetry was looked for, except any that an order of spins or orbitals brings, so the crystal may be unstable against one.", "The hull is built from a list of measured and predicted phases of these elements, in the same method. Most of those were relaxed by a learned potential and then loosely by DFT, which in a few left the potential's cell as it was.", "In our tests the cohesive energies of 22 transition metals missed by 0.4 eV per atom on average, and a compound carries its elements' errors in proportion.", "The states at the Fermi level are averaged over about 0.1 eV.", "The formation energy is relative to bcc Ba, hcp Mg and fcc Pd (ferromagnetic in r²SCAN, unlike the real metal; the moments lower that metal by about 10 meV per Pd atom).", "Our list of phases has no other structure of this formula, so none was compared."], "values": {"formation_energy_eV_per_atom": -0.257, "energy_above_hull_meV_per_atom": 87, "cohesive_energy_eV_per_atom": 2.58, "band_gap_eV": 0.0, "states_at_fermi_level_per_eV_per_atom": 0.7, "unenhanced_sommerfeld_coefficient_mJ_per_K2_per_mol_of_atoms": 1.65, "density_g_per_cm3": 4.29, "volume_Å3_per_atom": 33.25, "magnetic_order": "none", "dimensions_of_bonding": 3, "is_polar": false, "nearest_neighbours_Å": {"Mg–Pd": 2.68, "Ba–Pd": 3.26}, "neighbours": {"Ba": "2 Pd at 3.26 and 3.71 Å, 6 Mg at 3.68 to 3.88 Å and 3 Ba (2 at 3.94 and 1 at 4.04 Å)", "Mg": "2 Pd at 2.68 and 2.85 Å, 2 Mg at 2.91 and 3.30 Å and 6 Ba at 3.68 to 3.88 Å", "Pd": "4 Mg (2 at 2.68 and 2 at 2.85 Å) and 4 Ba (2 at 3.26 and 2 at 3.71 Å)"}, "lowest_mixture_of_other_formulas": [{"formula": "BaMg2Pd", "space_group": "Cmcm", "share_of_atoms": 0.8, "formation_energy_eV_per_atom": -0.43, "structure_is_by_analogy": true}, {"formula": "Ba", "share_of_atoms": 0.2}], "energy_above_that_mixture_meV_per_atom": 87}, "structure": {"cell": {"a": 13.168, "b": 7.132, "c": 7.508, "beta": 109.4}, "sites": [["Ba", "8f", 0.154, 0.0832, 0.1245], ["Mg", "8f", 0.0888, 0.4031, 0.465], ["Pd", "4e", 0, 0.6986, 0.25]], "relaxed_in": "r²SCAN", "before_relaxation": {"source": "a calculated one from the Alexandria database", "space_group": "C2/c", "cell": {"a": 13.044, "b": 7.094, "c": 7.63, "beta": 108.38}, "sites": [["Ba", "8f", 0.1546, 0.0819, 0.1316], ["Mg", "8f", 0.0906, 0.4037, 0.4659], ["Pd", "4e", 0, 0.7016, 0.25]]}}, "notes_on_the_results": {"notes": ["No lower state came from starting with parallel or opposed spins."]}, "run_times": {"relaxation_and_ground_state": ["The learned potential PET-MAD, first guess at the structure, which DFT may not use (10 atoms): 11 s on 4 vCPUs (Intel Xeon).", "r²SCAN single point, 3 runs (10 atoms): from 17 s (120 k-points, light settings) to 50 s (30 k-points, spin-polarised) on 4 vCPUs (AMD EPYC), summing to 86 s.", "r²SCAN single point, 8 runs: from 9 s (10 atoms, 280 k-points) to 27 s (10 atoms, 100 k-points, spin-polarised, light settings) on 16 vCPUs, summing to 2.5 min.", "r²SCAN relaxation (10 atoms, 120 k-points, 5 steps): 7 s on 16 vCPUs (AMD EPYC).", "r²SCAN single point with band energies (10 atoms, 144 k-points, bands at 213 k-points): 14 s on 16 vCPUs (AMD EPYC).", "Together these used 52 vCPU-minutes."]}}